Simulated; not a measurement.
{"formula": "PbPtO2", "space_group": "Imma", "property": "refractive index and optical absorption", "method": {"name": "r²SCAN by independent particles, moved to HSE06's gap, without excitons, local fields, phonons or spin–orbit coupling", "program": "dft", "known_error": "In our tests on 54 crystals with direct gaps over 1.2 eV, it missed the refractive index measured below the gap by 3% on average, while Abbe numbers were about a quarter too high, and absorption near the edge was often only half the measured."}, "notes": ["The onsets share the error of HSE06's gap. We have no test on such crystals, and in our tests on nine compounds of Pd, Pt or Ir without moments, none an oxide, fluoride or chloride, HSE06 missed the measured gap by 0.3 eV on average, either way.", "Coordinates of k are in the reciprocal axes of the conventional cell.", "The remaining notes are on the crystal's structure and ground state.", "The ground state's two gaps alone don't show whether spin–orbit coupling has inverted the bands.", "With spin–orbit coupling a gap in r²SCAN is usually too narrow, unless the bands are inverted, so it needn't be nearer the real one than the gap without."], "caution": "Some of these results are doubtful; see the notes after them.", "values": {"refractive_index_at_long_wavelengths": 2.97, "electronic_permittivity": 8.85, "refractive_index_at_589_nm": 3.26, "refractive_index_at_589_nm_by_polarisation": {"along a": 2.97, "along b": 3.29, "along c": 3.5}, "birefringence_at_long_wavelengths": 0.132, "birefringence_at_589_nm": 0.525, "abbe_number": null, "onset_of_direct_absorption_at_1_per_μm_eV": 0.93, "onset_above_band_gap_eV": 0.05, "onset_of_direct_absorption_at_10_per_μm_eV": 2.63, "direct_absorption_at_589_nm_per_μm": 3.4, "efficiency_of_an_ideal_solar_cell_0.5_μm_thick_by_direct_absorption_percent": 23.3}, "structure": {"cell": {"a": 5.424, "b": 9.566, "c": 4.753}, "sites": [["Pb", "4e", 0, 0.25, 0.4733], ["Pt", "4a", 0, 0, 0], ["O", "8g", 0.25, 0.5995, 0.25]], "relaxed_in": "r²SCAN", "starting_structure": "a calculated one from the Alexandria database"}, "ground_state": {"method": "r²SCAN", "program": "dft", "energy_above_hull_meV_per_atom": 10, "magnetic_order": "none"}, "notes_on_the_results": {"notes": ["Every transition is moved up by 0.49 eV, which makes the least direct gap 0.88 eV, as in HSE06. That is also its band gap.", "The transition across r²SCAN's least direct gap, at the zone-boundary point k = (0, 1, 0), is weak: its Kane energy 2|p|²/m is 0.47 eV, as a mean over polarisations (1.4 along a, 0.00 along b and 0.00 along c). The first transition at that point whose mean Kane energy is 1 eV or more lies 2.04 eV higher.", "Some polarisation reaches 1 per μm at 0.88 eV, and at 2.07 eV all of them do, a spread of 1.19 eV. By axis, it is first reached at 0.88 eV along a, 2.07 eV along b and 1.84 eV along c.", "Up to 8 eV, the mean ε₂, smoothed by 0.1 eV, has peaks of 0.71 at 1.1 eV, 14 at 4.0 eV and 8.8 at 6.1 eV.", "Light of 589 nm lies above the direct gap, so the index there is the real part of a complex one, which we haven't tested and which can change fast with the wavelength. The mean index rises by 0.2948 from 656 to 486 nm, for an Abbe number of 7.7, which doesn't count, since the crystal absorbs at or near those wavelengths.", "Sunlight (AM1.5G) offers 52.1 mA/cm² above the band gap of 0.88 eV, of which a film 500 nm thick on a mirror, with no reflection at its front, absorbs 43.2. With only the radiative loss of a perfect absorber with that gap, a film's efficiency would be 23.3%. That is as uncertain as the absorption near the edge.", "The shift exceeds the gap that it corrects, so the strength of the absorption near the edge is uncertain. If p, d or f levels of Pb and Pt form a band edge, spin–orbit coupling mixes them, which can brighten a weak or forbidden transition, though not one that parity forbids, and can shrink the spread between polarisations.", "Spin–orbit coupling, which is left out, narrows the least direct gap by 0.13 eV, and may move the onsets by as much.", "Spin–orbit coupling may invert these bands, which would make this spectrum's edge false.", "The remaining notes are on the crystal's structure and ground state.", "In r²SCAN, a gap as narrow as this crystal's is often half the real one, or less."]}, "run_times": {"this_property": ["HSE06 single point with band energies (8 atoms, 135 k-points, bands at 3 k-points): 24 s on 16 vCPUs (Intel Xeon).", "HSE06 single point (8 atoms, 135 k-points): 25 s on 16 vCPUs (Intel Xeon).", "r²SCAN single point with independent-particle optics (8 atoms, 256 k-points, 81 bands, k·p interpolation between the k-points): 57 s on 4 vCPUs (Intel Xeon).", "r²SCAN single point with independent-particle optics (8 atoms, 256 k-points, 1 k-point for the optics, 21 empty bands): 15 s on 4 vCPUs (Intel Xeon).", "Together these used 18 vCPU-minutes."]}}